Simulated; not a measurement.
{"material": "amorphous Zn₇₈In₂₂ oxide", "nominal_atomic_percent": {"In": 10.43, "O": 52.61, "Zn": 36.97}, "how_its_cells_were_made": "The learned potential PET-MAD-S 1.6 cooled 6 melts of about 97 atoms (starting temperature 2900 to 3300 K) at 66 to 190 K/ps, with its pressure corrected to DFT's, to 45% of their starting temperature, and then to 300 K in a few ps. VASP, in r²SCAN+rVV10 without spin, then relaxed each glass's atoms and volume at 0 K. Springs kept the hot anions from pairing. So fast a quench leaves more disorder than a real glass has, and the composition may really crystallise or unmix.", "cell": "Number 5 of 6. One cell's values scatter about the glass's.", "atoms_in_the_cell": {"In": 10, "O": 50, "Zn": 35}, "structure": {"method": "A learned potential's quench, last relaxed in r²SCAN+rVV10 by our DFT code.", "cubic_cell_side_angstrom": 10.662, "positions_angstrom": {"In": [[0.85, 2.47, 9.76], [9.82, 7.65, 7.82], [8.65, 0.58, 10.29], [5.57, 2.78, 2.36], [7.51, 7.26, 4.79], [1.47, 8.09, 2.49], [5.08, 8.96, 6.92], [8.31, 4.2, 5.16], [6.44, 5.94, 8.91], [7.42, 6.27, 1.74]], "O": [[9.78, 0.49, 6.45], [3.12, 4.8, 0.4], [7.87, 0.24, 4.34], [4.81, 4.9, 8.13], [4.29, 9.83, 0.34], [3.91, 10.21, 8.12], [6.44, 0.05, 6.88], [10.34, 9.07, 3.52], [5.82, 4.99, 2.54], [9.45, 9.6, 9.02], [5.31, 0.23, 2.7], [6.8, 5.56, 5.76], [10.59, 4.44, 9.47], [8.86, 8.25, 6.04], [3.58, 2.73, 2.72], [5.79, 2.85, 4.46], [5.73, 8.46, 5.0], [9.45, 2.06, 9.18], [9.32, 0.22, 1.54], [8.89, 4.98, 1.03], [2.96, 1.6, 5.85], [2.19, 3.2, 8.36], [7.02, 1.88, 1.2], [7.51, 2.8, 6.66], [8.84, 7.97, 0.57], [3.64, 4.81, 5.03], [3.03, 7.75, 9.55], [7.01, 4.04, 9.46], [1.02, 4.3, 3.4], [2.76, 9.5, 3.72], [1.51, 0.54, 9.03], [3.66, 7.46, 2.43], [1.3, 9.59, 0.94], [0.5, 7.26, 9.36], [8.98, 2.89, 3.72], [0.7, 6.49, 1.35], [3.66, 7.53, 6.43], [10.22, 3.65, 6.17], [6.86, 10.33, 9.96], [6.07, 8.02, 8.54], [0.99, 2.32, 1.09], [0.78, 8.74, 6.95], [8.44, 6.61, 8.88], [7.3, 8.12, 2.85], [8.75, 5.84, 3.75], [4.74, 2.18, 8.8], [1.62, 5.82, 6.85], [1.53, 7.15, 4.34], [5.89, 6.66, 0.27], [0.73, 1.07, 3.79]], "Zn": [[0.3, 10.44, 7.8], [3.55, 7.76, 4.49], [8.16, 10.05, 6.44], [7.69, 8.47, 9.68], [1.7, 5.34, 4.89], [9.9, 6.16, 10.46], [5.86, 0.26, 0.86], [0.19, 2.83, 4.36], [5.48, 4.91, 4.5], [3.65, 5.58, 6.82], [6.65, 1.47, 5.47], [0.69, 0.59, 1.86], [8.29, 1.52, 2.66], [3.69, 2.87, 4.68], [6.14, 3.22, 7.95], [2.16, 3.67, 1.87], [4.84, 8.16, 10.14], [0.21, 8.23, 5.18], [2.0, 6.37, 10.51], [3.97, 9.5, 2.22], [3.74, 3.85, 9.43], [10.21, 5.21, 2.52], [4.39, 5.93, 1.49], [8.94, 9.0, 2.21], [10.61, 8.78, 10.51], [2.18, 7.6, 7.77], [0.7, 4.41, 7.66], [9.29, 2.23, 7.2], [5.58, 0.45, 8.7], [2.7, 9.83, 9.83], [3.08, 1.42, 7.77], [6.39, 9.73, 3.7], [2.39, 0.39, 4.6], [8.77, 3.88, 9.96], [9.87, 0.12, 4.47]]}}, "density": {"method": "The volume that VASP's r²SCAN+rVV10 gave after the learned potential's quench.", "known_error": "It was 4% from the measured density (root mean square) in 45 oxide glasses and dense films.", "g_per_cm3": 5.8}, "thermal_conductivity": {"method": "Calculated by the harmonic theory of Allen and Feldman, in r²SCAN+rVV10 without spin, by our plane-wave PAW DFT code. That relaxed the cell's atoms again at its volume, to 0.003 eV/Å, and found its force constants by perturbation theory, at 500 eV and Γ. They were interpolated to 4×4×4 wavevectors, with the long-ranged forces of the Born charges. A mode's diffusivity sums its couplings to the others by the heat flux, and we gave that sum's delta function a Gaussian's standard deviation of 0.95 meV, which is four spacings of the lower half of the modes. The modes have Bose–Einstein statistics, and the structure is frozen at every temperature. Anharmonicity, the long free paths of sound waves, any electrons' heat and a film's interfaces are left out.", "known_error": "It usually reads low, and it failed its check on films. For about 55 bulk oxide glasses at room temperature, it gave a median 0.8 of the measured value, and 0.65 to 1.1 for eight in ten. About a quarter of those were measured as diffusivities, which we multiplied by our own heat capacities. For 19 oxide and nitride films the median was 0.8 too, but that range was 0.5 to 1.6, and it predicted the changes between one laboratory's films no better than assuming none. In–Zn and In–Ga–Zn oxides read 0.45 to 0.75, and no oxide of Hf or Zr could be checked. Other temperatures are nearly unchecked, and the cold values can be much lower still, as Si₃N₄'s was at 100 K.", "at_300_k_w_per_m_k": 0.748, "along_x_y_and_z_at_300_k_w_per_m_k": [0.721, 0.76, 0.762], "by_temperature_w_per_m_k": {"100 K": 0.454, "150 K": 0.578, "200 K": 0.658, "250 K": 0.712, "300 K": 0.748, "400 K": 0.79, "500 K": 0.813, "600 K": 0.826}}, "dielectric_response": {"method": "Perturbation theory in r²SCAN+rVV10 by our DFT code, on a shifted 2×2×2 mesh, with the ions' part from the harmonic modes at Γ. One soft mode can dominate that part in a cell.", "known_error": "These weren't themselves checked against measurements. In 356 oxide cells both constants were a median 2% above those of a method in VASP, whose static constant erred by about 25% against measured oxides. That one was 1.6 to 1.8 times too high for five of nine films with much La or Zr, and only 0.4 to 0.6 of the four highest measured constants, those of Nb₂O₅, SrTa₂O₆, LaLuO₃ and a bismuth borate.", "electronic_dielectric_constant": 4.43, "static_dielectric_constant": 15.1, "mean_born_charges_e": {"In": 3.08, "O": -2.08, "Zn": 2.09}}, "notes_on_the_results": {"remarks": ["1 of the 6 melts showed Bragg peaks at first, and ended amorphous only when cooled again, faster."]}, "run_times": ["r²SCAN+rVV10 relaxation, perturbation theory with a field and Allen–Feldman sums in our DFT code (95 atoms): 606 s on 16 vCPUs (AMD EPYC)."]}